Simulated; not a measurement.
{"formula": "Ca3WO6", "space_group": "P2_1/c", "property": "pair of antisites", "of": {"defect": "Ca and W on each other's sites", "charge": 0}, "method": {"name": "r²SCAN supercell, relaxed in a fixed cell", "program": "dft", "known_error": "It wasn't checked against measurement; in seven tests a larger cell changed it by up to 0.34 eV, and may change it by more where the two atoms aren't neighbours or leave their sites."}, "notes": ["Two nearby atoms of unlike elements, from among Ca and W, were exchanged in a supercell of 80 atoms that repeats every 11.1 Å, and all atoms were relaxed in the fixed cell.", "Only the neutral defect was calculated, though in a crystal with a gap a charged one may cost less.", "An element's sites are numbered in the order in which the structure lists them.", "The values leave out spin–orbit coupling.", "The remaining notes are on the crystal's structure and ground state.", "A real form can lie above another if it is made at high pressure or temperature. DFT can also misrank two forms, as r²SCAN puts rutile above anatase, and hcp Co above bcc.", "In a wide-gap oxide of Ti, V, Nb, Ta, Mo or W, the gap in r²SCAN is typically 0 to 15% below the measured edge of absorption, by our tests."], "caution": "The crystal's structure or ground state is in some doubt; see the notes after the results.", "structure": {"cell": {"a": 5.527, "b": 5.814, "c": 9.693, "beta": 124.47}, "sites": [["Ca", "2a", 0, 0, 0], ["Ca", "4e", 0.2265, 0.0586, 0.7431], ["W", "2d", 0.5, 0, 0.5], ["O", "4e", 0.1658, 0.1755, 0.4496], ["O", "4e", 0.2609, 0.7251, 0.4279], ["O", "4e", 0.3912, 0.0545, 0.2753]], "relaxed_in": "r²SCAN", "starting_structure": "a measured one from the Crystallography Open Database"}, "values": {"energy_to_exchange_two_nearby_atoms_eV": 4.35}, "ground_state": {"method": "r²SCAN", "program": "dft", "energy_above_hull_meV_per_atom": 8, "magnetic_order": "none"}, "notes_on_the_results": {"notes": ["The cheapest pair is Ca2–W (3.29 Å), whose exchange takes 4.35 eV.", "The mean distance to the atoms that were nearest to each site goes from 2.39 to 2.26 Å with W on Ca2's site (5 O, which end at 1.90 to 3.53 Å) and from 1.93 to 2.27 Å with Ca on W's site (6 O, which end at 2.19 to 2.39 Å). The distances that shorten by 0.4 Å or more, to under 3.6 Å, are 1 Ca–Ca from 3.29 to 2.87 Å, 3 O–W from 2.34 to 1.92 Å, 1 O–W from 2.70 to 1.91 Å, 1 O–W from 2.98 to 1.94 Å, 2 Ca–O from 2.98 to 2.45 Å, 1 Ca–O from 2.98 to 2.55 Å and 21 more, which may include new bonds. Besides, 6 O move by 0.6 to 0.9 Å.", "The crystal's gap in r²SCAN is 3.63 eV, and the swap leaves 6.0 electrons in it, about 0.5 eV above the valence band. Further filled levels lie up to about 0.3 eV above the valence band.", "A learned potential (PET-OMat) gave DFT its first guess, and found no other low minimum by pushing the atoms around this pair, leaving aside any in which it goes back. Further pairs were relaxed only with that potential, which puts Ca2–W (3.33 Å), Ca1–W (4.01 Å), Ca2–W (3.46 Å) and Ca1–W (4.00 Å) higher, though it can misrank them.", "The remaining notes are on the crystal's structure and ground state.", "The crystal lies 8 meV per atom above another structure of this formula, one from the Materials Project in space group R-3."]}, "run_times": {"this_property": ["The learned potential PET-OMat, relaxations of a supercell with an antisite pair (80 atoms, 5 defect positions): 2.2 min on 16 vCPUs (AMD EPYC).", "r²SCAN relaxation in a fixed cell, 2 runs (80 atoms, 6 k-points, 7 steps): 30 to 32 s each on 16 vCPUs (AMD EPYC).", "r²SCAN single point, 3 runs (80 atoms): from 34 s (6 k-points, spin-polarised) to 40 s (16 k-points) on 16 vCPUs (AMD EPYC), summing to 1.9 min.", "r²SCAN single point, 2 runs (20 atoms): 10 s (24 k-points) and 15 s (64 k-points) on 4 vCPUs (AMD EPYC).", "Together these used 83 vCPU-minutes.", "Its runs, timed or not, include those on the perfect crystal."]}}